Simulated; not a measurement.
{"formula": "Mg2Ni5GaB2", "space_group": "P4/mbm", "property": "electric field gradients and quadrupole couplings", "method": {"name": "r²SCAN", "program": "our DFT code", "known_error": "In our tests on 74 crystals, 83 quadrupole couplings of various elements lay typically 10% from the measured ones, and within 25% four times in five, though small ones can be far off."}, "notes": ["The gradients are for atoms at rest. Vzz is the tensor's principal value of largest size. A coupling is the size of eQVzz/h, for the isotope's tabulated quadrupole moment Q (Stone, IAEA, INDC(NDS)-0833, 2021). A site's number counts its element's sites in the structure's order."], "caution": "Some of these results are doubtful; see the notes after them.", "structure": {"cell": {"a": 8.658, "c": 2.91}, "sites": [["Mg", "4g", 0.1766, 0.6766, 0], ["Ni", "2c", 0, 0.5, 0.5], ["Ni", "8j", 0.0692, 0.2227, 0.5], ["Ga", "2a", 0, 0, 0], ["B", "4g", 0.3793, 0.8793, 0]], "relaxed_in": "r²SCAN", "starting_structure": "a calculated one from the Alexandria database"}, "values": {"sites": {"Mg": {"Vzz_1e21_V_per_m2": 0.6, "asymmetry": 0.34, "isotope": "25Mg", "quadrupole_coupling_size_MHz": 2.9, "highest_NQR_line_MHz": 0.85}, "Ni1": {"Vzz_1e21_V_per_m2": 3.03, "asymmetry": 0.74, "isotope": "61Ni", "quadrupole_coupling_size_MHz": 11.9, "highest_NQR_line_MHz": 6.46}, "Ni2": {"Vzz_1e21_V_per_m2": 1.89, "asymmetry": 0.41, "isotope": "61Ni", "quadrupole_coupling_size_MHz": 7.4, "highest_NQR_line_MHz": 3.8}, "Ga": {"Vzz_1e21_V_per_m2": 2.97, "asymmetry": 0.0, "Vzz_axis": "along c", "isotope": "69Ga", "quadrupole_coupling_size_MHz": 12.3, "highest_NQR_line_MHz": 6.14}, "B": {"Vzz_1e21_V_per_m2": -0.52, "asymmetry": 0.43, "isotope": "11B", "quadrupole_coupling_size_MHz": 0.512, "highest_NQR_line_MHz": 0.264}}}, "ground_state": {"method": "r²SCAN", "program": "our DFT code", "energy_above_hull_meV_per_atom": 7, "magnetic_order": "none"}, "notes_on_the_results": {"notes": ["By Löwdin's projections, Ga's p orbital along the axis of Vzz holds 0.83 electrons, and the two across it 1.03 each on average. These counts move charge from anions to cations, so they compare only between sites with like neighbours, and to about 0.03 electron. In our tests such counts followed large changes of a gradient, but not always those of about 10%.", "The gradient at Ni1 and Ni2 is less sure than the known error says. In our repeats of gradients over 0.3 × 10²¹ V/m² that passed our other checks, our DFT code's and VASP's sizes differed by over a quarter at 17 of 48 sites of Ni and 12 of 44 of Ir, against 4% of all others.", "At Mg, Ni1, Ni2 and B, a coarser mesh of k-points may change the gradient by up to a quarter, or by 0.04 × 10²¹ V/m² where it is small."]}, "run_times": {"this_property": ["Our DFT code, r²SCAN single point with electric field gradients (20 atoms, 864 k-points): 24 s on 16 vCPUs (Intel Xeon).", "Our DFT code, r²SCAN single point with electric field gradients (20 atoms, 384 k-points): 64 s on 4 vCPUs (Intel Xeon).", "Our DFT code, r²SCAN single point (20 atoms, 384 k-points): 94 s on 4 vCPUs (Intel Xeon).", "Together these used 17 vCPU-minutes."]}}